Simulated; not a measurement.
{"layers_of": "Cp", "formula": "C5H5", "series": "Only the coverage changes.", "abbreviations": {"Cp": "cyclopentadienyl, C5H5"}, "face": "Rh(211)", "about": "Part of a network of reactions for the thermal atomic layer deposition of Rh on itself. The slab was cut from the crystal at rev-vdW-DF2's lattice (a = 3.811 Å), and is 8.4 Å thick, with its lowest 50% of atoms held. It has (111) terraces three atoms wide, between (100) steps. In rev-vdW-DF2's tests of this slab with Cl, CO and an adatom, a finer k-mesh than the energies' moved an energy of adsorption by up to 0.02 eV (1.3%), a wider cell (where the site was the same) by 0.006 eV (0.4%), and more held layers by 0.03 eV (1.7%), where the percentages are of those energies' mean size. The clean slab has no moment in rev-vdW-DF2, but r²SCAN+rVV10 has a magnetic state that is 2 meV an atom lower, which isn't used.", "method": "Plane-wave PAW DFT in our DFT code. rev-vdW-DF2 made the structures and vibrations, from starts that learned potentials proposed, and r²SCAN+rVV10, optB88-vdW and RPBE are single points on those structures. optB88-vdW is close kin to rev-vdW-DF2, so their agreement shows little. RPBE has no dispersion, so it binds large fragments too weakly, to the slab and to each other. A star marks what is adsorbed. Energies are electronic, with no zero-point energy unless they say so. PET-MAD ran with D3 dispersion. The slab is Rh120, with its lowest 60 atoms held, in a cell of 1.78 nm² by 27.5 Å, with a dipole correction. Its k-mesh is 2×2 shifted for structures and 2×2 shifted for energies, which are extrapolated from a Gaussian smearing of 0.2 eV. Each energy had a search for lower electronic states. rev-vdW-DF2's also tested for a magnet, and the other methods have spin only where it found one. Each layer is the lowest that was found with every copy whole and touching the slab, and with no atom of the slab over about 1.8 Å from its site. It has to repeat with the cell, so an order that doesn't fit is missed. Copies may not come within bonding distance, of about 1.25 single bonds, except by metal, Si or B atoms, or as bare P. Nothing here tests a layer against breaking up, or against a compound of the film. The cell holds only a few copies, and some counts can't pack evenly in it. So where the binding jumps, and by how much, depends on the cell as well as on the ligand. ", "known_errors": ["Against 9 binding energies of H, O and small molecules on Ru, Rh and Ir, derived from measurements, the mean absolute error was 0.33 eV (29% of the mean size) in rev-vdW-DF2, 0.49 (43%) in r²SCAN+rVV10, 0.33 (29%) in optB88-vdW and 0.29 (25%) in RPBE. In rev-vdW-DF2, all of them were too strong. RPBE's error is mostly that of NH₃ and two alkanes, which it binds too weakly or not at all. In rev-vdW-DF2, 7 differences between them of over 0.2 eV (0.61 on average) were 25% off, and 100% had the right sign. So rev-vdW-DF2 missed our pass mark (0.2 eV and 25%, with differences under 50% off and 85% right in sign). Trends between faces are barely tested. No measured case had a halogen, a precursor or a large ligand, or was on Mo or a compound.", "Against the 7 densest layers seen in vacuum on Ru and Rh, the mean absolute error was 0.10 of a layer (17% of the mean size) in rev-vdW-DF2, 0.14 (23%) in r²SCAN+rVV10, 0.10 (17%) in optB88-vdW and 0.08 (14%) in RPBE. Ours end where one more molecule binds by under 30 kT, partly at assumed temperatures, and Cl's and Br's were 56% and 31% too dense in rev-vdW-DF2, though slow sticking may limit the measured ones. Against 2 measured falls of binding with coverage on Ru, the mean absolute error was 0.18 eV (41% of the mean size) in rev-vdW-DF2, 0.15 (34%) in r²SCAN+rVV10, 0.18 (40%) in optB88-vdW and 0.07 (16%) in RPBE. So rev-vdW-DF2 met our pass mark (20% in the layers, and 0.2 eV and 50% in the falls). No measured case was of a large ligand, or on Mo or a compound.", "For 42 random fragments and faces, a search twice as long from another seed differed by 0.010 eV a copy on average over 216 counts (4% of their mean change with coverage), and 0.24 at worst, where no atom of the slab had moved by over 0.8 Å. Where one had, it was 0.037 eV a copy on average over 69 counts (11% of their mean change with coverage), and 0.23 at worst.", "In 54 random cases with no spin in the narrower cells, VASP's r²SCAN+rVV10 gave the changes in a copy's mean energy with coverage within 0.011 eV of this program's on average (2.4% of their mean size), and 0.05 eV at worst."], "search": "At each count the learned potential PET-MAD began 64 to 112 relaxations, of ordered and random arrangements and of changes to the lowest. Another learned potential also ranked the lowest, with short anneals. DFT relaxed up to 5 of each count, and a lower one may exist.", "reaction": "5 CH4(g) → (Cp)* + 7.5 H2(g)", "how_to_read": "A further copy's energy is the mean for those added since the row before. Structures have z from the clean slab's highest atom, and leave out H. Distances between copies leave out H.", "clean_face_in_rev-vdW-DF2": {"sides_Å": [[13.48, 0.0], [-2.7, 13.2]], "repeats_of_its_smallest_cell": 10, "work_function_eV": 5.14, "highest_atoms_Å": "Rh 2.42 10.12 -2.24; Rh 8.89 11.44 -2.24; Rh 2.96 7.48 -2.24; Rh 9.43 8.80 -2.24; Rh 3.50 4.84 -2.24; Rh 9.97 6.16 -2.24; Rh 4.04 2.20 -2.24; Rh 10.51 3.52 -2.24; Rh 1.88 12.76 -2.24; Rh 11.05 0.88 -2.24; Rh -2.16 10.57 -1.38; Rh 4.31 11.89 -1.38; Rh -1.62 7.93 -1.38; Rh 4.85 9.25 -1.38; Rh -1.08 5.28 -1.37; Rh 5.39 6.61 -1.38; Rh -0.54 2.64 -1.38; Rh 5.93 3.96 -1.38; Rh 0.00 0.00 -1.38; Rh 6.47 1.32 -1.38; Rh 0.26 9.68 -0.72; Rh 6.73 11.00 -0.72; Rh 0.80 7.04 -0.72; Rh 7.26 8.36 -0.72; Rh 1.33 4.40 -0.72; Rh 7.80 5.72 -0.72; Rh 1.87 1.76 -0.72; Rh 8.34 3.08 -0.72; Rh -0.28 12.32 -0.72; Rh 8.88 0.44 -0.72; Rh 2.10 11.43 0.00; Rh 8.56 12.75 0.00; Rh 2.64 8.79 0.00; Rh 9.10 10.11 0.00; Rh 3.18 6.15 0.00; Rh 9.64 7.47 0.00; Rh 3.71 3.51 0.00; Rh 10.18 4.83 0.00; Rh 4.25 0.87 0.00; Rh 10.72 2.19 0.00"}, "layers": [{"copies": 1, "per_nm²": 0.6, "each_further_copy_eV": {"rev-vdW-DF2": 3.5, "r²SCAN+rVV10": 3.97, "optB88-vdW": 3.58, "RPBE": 5.29, "range": "1.79 eV, 44% of their mean size (0.47 eV without RPBE)", "signs": "agree"}, "in_rev-vdW-DF2": {"copies_by_their_bonds": {"C to 1 Rh (×5)": 1}, "bonds_to_the_slab_Å": {"C–Rh": "2.17 to 2.20"}, "mean_bader_charge_e": -0.13, "work_function_eV": 4.74, "largest_move_of_a_slab_atom_Å": 0.14, "structure_Å": "C 7.36 8.38 1.58; C 8.43 7.39 1.86; C 9.64 8.10 2.16; C 9.35 9.53 2.16; C 7.96 9.70 1.86"}}, {"copies": 2, "per_nm²": 1.1, "each_further_copy_eV": {"rev-vdW-DF2": 3.54, "r²SCAN+rVV10": 4.0, "optB88-vdW": 3.62, "RPBE": 5.34, "range": "1.80 eV, 44% of their mean size (0.46 eV without RPBE)", "signs": "agree"}, "mean_of_all_copies_eV": {"rev-vdW-DF2": 3.52, "r²SCAN+rVV10": 3.99, "optB88-vdW": 3.6, "RPBE": 5.31}, "in_rev-vdW-DF2": {"copies_by_their_bonds": {"C to 1 Rh (×5)": 2}, "bonds_to_the_slab_Å": {"C–Rh": "2.17 to 2.20"}, "to_the_nearest_other_copy_Å": "6.33", "mean_bader_charge_e": -0.16, "work_function_eV": 4.41, "largest_move_of_a_slab_atom_Å": 0.13, "structure_Å": "C 0.88 7.05 1.57; C 1.95 6.07 1.85; C 3.16 6.78 2.16; C 2.86 8.21 2.16; C 1.47 8.38 1.85; C 8.96 0.45 1.57; C 10.03 -0.53 1.85; C 11.24 0.17 2.16; C 10.95 1.61 2.16; C 9.56 1.78 1.85"}}, {"copies": 3, "per_nm²": 1.7, "each_further_copy_eV": {"rev-vdW-DF2": 3.75, "r²SCAN+rVV10": 4.2, "optB88-vdW": 3.8, "RPBE": 5.69, "range": "1.94 eV, 44% of their mean size (0.45 eV without RPBE)", "signs": "agree"}, "mean_of_all_copies_eV": {"rev-vdW-DF2": 3.6, "r²SCAN+rVV10": 4.06, "optB88-vdW": 3.67, "RPBE": 5.44}, "in_rev-vdW-DF2": {"copies_by_their_bonds": {"C to 1 Rh (×5)": 3}, "bonds_to_the_slab_Å": {"C–Rh": "2.10 to 2.28"}, "to_the_nearest_other_copy_Å": "3.42 to 4.53", "mean_bader_charge_e": -0.2, "work_function_eV": 4.18, "largest_move_of_a_slab_atom_Å": 0.21, "structure_Å": "C 7.36 8.27 1.56; C 8.46 7.32 1.86; C 9.64 8.07 2.16; C 9.30 9.49 2.16; C 7.91 9.61 1.84; C 0.35 9.70 1.58; C 1.42 8.72 1.86; C 2.64 9.42 2.16; C 2.34 10.85 2.16; C 0.95 11.02 1.86; C 10.45 -0.18 1.94; C 10.82 1.23 2.10; C 9.65 2.05 1.90; C 8.52 1.14 1.58; C 9.01 -0.20 1.62"}}, {"copies": 4, "per_nm²": 2.2, "each_further_copy_eV": {"rev-vdW-DF2": 3.77, "r²SCAN+rVV10": 4.21, "optB88-vdW": 3.83, "RPBE": 5.72, "range": "1.95 eV, 44% of their mean size (0.44 eV without RPBE)", "signs": "agree"}, "mean_of_all_copies_eV": {"rev-vdW-DF2": 3.64, "r²SCAN+rVV10": 4.09, "optB88-vdW": 3.71, "RPBE": 5.51}, "in_rev-vdW-DF2": {"copies_by_their_bonds": {"C to 1 Rh (×5)": 4}, "bonds_to_the_slab_Å": {"C–Rh": "2.11 to 2.27"}, "to_the_nearest_other_copy_Å": "3.43", "mean_bader_charge_e": -0.23, "work_function_eV": 3.97, "largest_move_of_a_slab_atom_Å": 0.21, "structure_Å": "C 0.31 9.79 1.56; C 1.34 8.77 1.84; C 2.58 9.42 2.16; C 2.33 10.87 2.16; C 0.95 11.09 1.86; C 8.42 2.99 1.56; C 9.52 2.04 1.85; C 10.71 2.79 2.17; C 10.37 4.21 2.16; C 8.98 4.33 1.84; C 8.01 9.97 1.90; C 6.89 9.07 1.57; C 7.38 7.73 1.62; C 8.83 7.75 1.94; C 9.18 9.16 2.11; C 2.66 3.20 1.90; C 3.42 4.40 2.11; C 2.54 5.56 1.94; C 1.20 5.03 1.62; C 1.27 3.60 1.57"}}, {"copies": 5, "per_nm²": 2.8, "each_further_copy_eV": {"rev-vdW-DF2": 5.03, "r²SCAN+rVV10": 5.41, "optB88-vdW": 5.2, "RPBE": 7.72, "range": "2.69 eV, 46% of their mean size (0.38 eV without RPBE)", "signs": "agree"}, "mean_of_all_copies_eV": {"rev-vdW-DF2": 3.92, "r²SCAN+rVV10": 4.36, "optB88-vdW": 4.0, "RPBE": 5.95}, "in_rev-vdW-DF2": {"copies_by_their_bonds": {"C to 1 Rh (×5)": 3, "C to 1 Rh (×4)": 1, "C to 1 Rh (×4); C to 2 Rh; H to 1 Rh": 1}, "bonds_to_the_slab_Å": {"C–Rh": "2.05 to 2.48", "H–Rh": "1.95"}, "to_the_nearest_other_copy_Å": "3.30 to 4.03", "mean_bader_charge_e": -0.27, "work_function_eV": 3.84, "largest_move_of_a_slab_atom_Å": 0.2, "structure_Å": "C 10.69 8.24 1.55; C 12.06 8.05 1.01; C 12.74 9.37 1.05; C 11.64 10.38 1.05; C 10.42 9.71 1.56; C 3.22 13.16 2.10; C 2.16 14.11 2.17; C 0.92 13.38 2.07; C 1.24 11.95 2.08; C 2.67 11.83 2.15; C 1.39 4.47 1.56; C 2.50 3.53 1.87; C 3.68 4.29 2.16; C 3.33 5.71 2.15; C 1.94 5.82 1.82; C 8.48 3.10 1.60; C 9.56 2.12 1.87; C 10.78 2.84 2.15; C 10.48 4.27 2.14; C 9.08 4.43 1.86; C 7.12 8.86 1.58; C 6.89 10.32 1.58; C 5.54 10.56 1.16; C 4.89 9.25 0.86; C 5.91 8.22 1.15"}}, {"copies": 6, "per_nm²": 3.4, "each_further_copy_eV": {"rev-vdW-DF2": 4.85, "r²SCAN+rVV10": 5.3, "optB88-vdW": 4.89, "RPBE": 7.35, "range": "2.50 eV, 45% of their mean size (0.45 eV without RPBE)", "signs": "agree"}, "mean_of_all_copies_eV": {"rev-vdW-DF2": 4.07, "r²SCAN+rVV10": 4.52, "optB88-vdW": 4.15, "RPBE": 6.18}, "in_rev-vdW-DF2": {"copies_by_their_bonds": {"C to 1 Rh (×5)": 3, "C to 1 Rh (×4)": 2, "C to 1 Rh (×4); C to 2 Rh; H to 1 Rh": 1}, "bonds_to_the_slab_Å": {"C–Rh": "2.05 to 2.41", "H–Rh": "1.92"}, "to_the_nearest_other_copy_Å": "3.13 to 3.44", "mean_bader_charge_e": -0.28, "work_function_eV": 3.78, "largest_move_of_a_slab_atom_Å": 0.21, "structure_Å": "C 9.03 12.79 2.21; C 7.82 12.02 2.06; C 8.19 10.60 2.05; C 9.62 10.53 2.16; C 10.12 11.87 2.15; C 2.65 3.25 1.83; C 1.60 4.26 1.64; C 0.39 3.61 1.25; C 0.64 2.16 1.25; C 1.99 1.94 1.64; C 4.25 6.87 1.52; C 5.62 6.69 0.98; C 6.30 8.01 1.04; C 5.19 9.01 1.04; C 3.97 8.33 1.55; C 2.07 13.86 2.33; C 1.62 12.57 2.71; C 2.56 11.60 2.29; C 3.60 12.28 1.55; C 3.29 13.71 1.58; C 8.35 3.25 1.55; C 9.40 2.25 1.86; C 10.62 2.94 2.17; C 10.35 4.38 2.15; C 8.97 4.56 1.81; C 0.60 7.66 1.58; C 0.32 9.10 1.57; C -1.03 9.29 1.11; C -1.64 7.97 0.83; C -0.58 6.97 1.15"}}, {"copies": 7, "per_nm²": 3.9, "each_further_copy_eV": {"rev-vdW-DF2": 6.51, "r²SCAN+rVV10": 7.36, "optB88-vdW": 6.19, "RPBE": 7.86, "range": "1.67 eV, 24% of their mean size (1.17 eV without RPBE)", "signs": "agree"}, "mean_of_all_copies_eV": {"rev-vdW-DF2": 4.42, "r²SCAN+rVV10": 4.92, "optB88-vdW": 4.44, "RPBE": 6.42}, "in_rev-vdW-DF2": {"copies_by_their_bonds": {"C to 1 Rh (×5)": 4, "C to 1 Rh (×2)": 2, "C to 1 Rh (×3)": 1}, "bonds_to_the_slab_Å": {"C–Rh": "2.12 to 2.36"}, "to_the_nearest_other_copy_Å": "3.03 to 3.52", "mean_bader_charge_e": -0.23, "work_function_eV": 3.94, "largest_move_of_a_slab_atom_Å": 0.28, "structure_Å": "C 2.66 -0.69 1.65; C 3.13 0.68 1.83; C 1.95 1.55 1.60; C 0.85 0.73 1.20; C 1.28 -0.68 1.24; C 1.18 9.22 1.90; C -0.17 9.12 1.33; C -0.43 7.69 1.19; C 0.72 6.94 1.60; C 1.73 7.91 2.04; C 4.07 9.58 3.12; C 4.19 9.85 1.73; C 3.78 11.24 1.53; C 3.36 11.73 2.81; C 3.52 10.71 3.76; C 8.50 7.42 1.88; C 9.66 8.21 2.16; C 9.28 9.62 2.15; C 7.88 9.70 1.83; C 7.37 8.33 1.58; C 12.30 2.93 3.03; C 12.34 3.31 1.65; C 11.79 4.67 1.58; C 11.40 5.03 2.90; C 11.70 3.96 3.77; C 8.06 2.48 1.37; C 7.73 1.05 1.22; C 8.87 0.26 1.58; C 9.94 1.17 2.01; C 9.43 2.52 1.91; C 3.58 3.90 3.08; C 4.68 3.54 2.21; C 5.11 4.74 1.56; C 4.23 5.84 1.98; C 3.32 5.24 2.96"}}, {"copies": 8, "per_nm²": 4.5, "each_further_copy_eV": {"rev-vdW-DF2": 6.77, "r²SCAN+rVV10": 7.25, "optB88-vdW": 6.8, "RPBE": 9.13, "range": "2.36 eV, 32% of their mean size (0.48 eV without RPBE)", "signs": "agree"}, "mean_of_all_copies_eV": {"rev-vdW-DF2": 4.72, "r²SCAN+rVV10": 5.21, "optB88-vdW": 4.74, "RPBE": 6.76}, "in_rev-vdW-DF2": {"copies_by_their_bonds": {"C to 1 Rh (×5)": 3, "C to 1 Rh (×2)": 1, "C to 1 Rh (×5); H to 1 Rh": 1, "C to 1 Rh (×3)": 1, "C to 1 Rh": 1, "C to 1 Rh (×2); C to 2 Rh": 1}, "bonds_to_the_slab_Å": {"C–Rh": "2.07 to 2.51", "H–Rh": "1.91"}, "to_the_nearest_other_copy_Å": "2.99 to 3.20", "mean_bader_charge_e": -0.24, "work_function_eV": 4.15, "largest_move_of_a_slab_atom_Å": 0.25, "structure_Å": "C 8.28 7.12 1.87; C 9.26 8.13 2.15; C 8.65 9.44 1.97; C 7.26 9.22 1.62; C 7.01 7.80 1.53; C 3.33 9.47 3.23; C 3.88 9.51 1.90; C 3.85 10.91 1.50; C 3.19 11.64 2.53; C 2.87 10.74 3.58; C 8.34 2.90 1.52; C 7.00 2.88 1.04; C 6.56 1.49 0.81; C 7.74 0.66 1.16; C 8.80 1.53 1.59; C 0.33 9.49 1.62; C -0.99 9.22 1.17; C -1.12 7.79 0.90; C 0.18 7.18 1.23; C 1.08 8.25 1.69; C 11.11 2.85 3.14; C 11.87 2.93 1.91; C 11.89 4.35 1.54; C 11.04 5.04 2.46; C 10.59 4.10 3.44; C 9.74 12.40 3.24; C 8.63 12.72 2.35; C 7.44 12.20 3.03; C 7.83 11.61 4.21; C 9.26 11.75 4.34; C 2.96 -0.23 1.86; C 3.00 1.18 2.04; C 1.72 1.74 1.57; C 0.93 0.64 1.10; C 1.69 -0.61 1.24; C 4.60 5.24 1.73; C 3.67 6.23 2.20; C 2.68 5.54 3.00; C 2.97 4.20 3.02; C 4.15 3.95 2.21"}}, {"copies": 9, "per_nm²": 5.1, "each_further_copy_eV": {"rev-vdW-DF2": 8.14, "r²SCAN+rVV10": 8.73, "optB88-vdW": 8.12, "RPBE": 10.5, "range": "2.38 eV, 27% of their mean size (0.61 eV without RPBE)", "signs": "agree"}, "mean_of_all_copies_eV": {"rev-vdW-DF2": 5.1, "r²SCAN+rVV10": 5.6, "optB88-vdW": 5.11, "RPBE": 7.18}, "in_rev-vdW-DF2": {"copies_by_their_bonds": {"C to 1 Rh (×2); C to 2 Rh": 2, "C to 1 Rh (×4); C to 2 Rh; H to 1 Rh": 2, "C to 1 Rh (×5)": 2, "C to 1 Rh": 1, "C to 2 Rh; H to 1 Rh": 1, "C to 1 Rh (×2)": 1}, "bonds_to_the_slab_Å": {"C–Rh": "2.09 to 2.51", "H–Rh": "1.80 to 1.95"}, "to_the_nearest_other_copy_Å": "2.79 to 3.22", "mean_bader_charge_e": -0.25, "work_function_eV": 4.27, "largest_move_of_a_slab_atom_Å": 0.46, "structure_Å": "C 3.29 6.39 2.39; C 4.38 7.01 3.08; C 4.20 8.38 3.07; C 2.98 8.69 2.38; C 2.36 7.43 2.03; C 11.68 6.06 4.11; C 12.80 6.14 3.20; C 12.41 6.86 2.10; C 11.01 7.27 2.26; C 10.62 6.73 3.57; C 8.52 2.41 3.48; C 9.85 2.13 3.98; C 10.78 2.69 3.14; C 10.07 3.33 2.01; C 8.64 3.15 2.33; C 3.93 3.03 3.38; C 4.08 1.65 3.42; C 4.92 1.23 2.34; C 5.34 2.43 1.64; C 4.66 3.54 2.25; C 4.21 11.95 0.72; C 5.23 10.94 1.03; C 6.39 11.59 1.52; C 6.15 13.04 1.51; C 4.84 13.26 1.03; C 8.27 7.77 2.07; C 7.05 8.32 1.50; C 6.28 7.23 0.98; C 7.03 5.98 1.18; C 8.25 6.35 1.88; C 9.20 12.35 2.39; C 9.35 10.90 2.44; C 10.42 10.62 3.32; C 10.93 11.84 3.81; C 10.19 12.89 3.26; C 1.64 2.38 1.47; C 1.21 3.78 1.50; C -0.14 3.85 1.03; C -0.59 2.48 0.70; C 0.55 1.59 1.00; C 0.86 11.24 1.86; C -0.17 12.24 1.56; C -1.33 11.57 1.06; C -1.07 10.13 1.08; C 0.24 9.92 1.60"}}], "denser_layers": "The search stopped once further copies bound over 3.5 eV more weakly than a lone one on PET-MAD. Beyond 8 in the cell further copies bind over 3.5 eV more weakly than a lone one in rev-vdW-DF2, so those rows are forced packings. A real layer may saturate well before that.", "whether_the_methods_agree_on_further_copies": {"margin_eV": 0.05, "on_each_member's_sign": {"agree": 9, "disagree": 0}, "on_each_pair's_order": {"agree": 33, "disagree": 1, "too_close_to_tell": 2}}, "run_times": ["a search for a fragment's layers with the learned potential PET-MAD (220 atoms): 8,551 s on 16 vCPUs (AMD EPYC).", "anneals by molecular dynamics, and relaxations with a learned potential, and not DFT, 9 runs (130 to 210 atoms): 132 to 153 s each on one shared H100.", "relaxations with a learned potential, and not DFT, 9 runs (130 to 210 atoms): 1 to 5 s each on one shared H100.", "rev-vdW-DF2 relaxation of a slab in our DFT code, 39 runs (120 to 210 atoms): 124 to 1,842 s each on 16 vCPUs (AMD EPYC, Intel Xeon).", "rev-vdW-DF2 single point on a slab in our DFT code, with a search for lower electronic states, 11 runs (120 to 210 atoms): 92 to 1,427 s each on 16 vCPUs (AMD EPYC, Intel Xeon).", "r²SCAN+rVV10 single point on a slab in our DFT code, with a search for lower electronic states, 10 runs (120 to 210 atoms): 231 to 436 s each on 16 vCPUs (AMD EPYC).", "optB88-vdW single point on a slab in our DFT code, with a search for lower electronic states, 10 runs (120 to 210 atoms): 88 to 165 s each on 16 vCPUs (AMD EPYC).", "RPBE single point on a slab in our DFT code, with a search for lower electronic states, 10 runs (120 to 210 atoms): 75 to 140 s each on 16 vCPUs (AMD EPYC)."]}